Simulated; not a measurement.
{"formula": "RbNaUBr6", "space_group": "P-31c", "property": "orbital make-up of the electronic states", "method": {"name": "r²SCAN+U (U = 1 eV on uranium), with Löwdin's projections of the states", "program": "dft", "known_error": "We haven't tested it with a U on an f shell, and without a U another choice of orbitals often changes a share by 10 to 60% of itself, and typically moves a centre by 0.1 eV, or by 0.3 for an early metal's d and 0.7 for a metal's p."}, "notes": ["The DFT code projects the states on free atoms' orbitals, made orthogonal by Löwdin's method, and our own script averages over energy, so counts and shares are approximate.", "A shell's centre is the mean energy of the middle 80% of its filled states, over all its element's atoms, and its marks are the means around their 10% and 90% points. Its count includes its share of the bonds, so a formally empty shell has one too.", "Energies are from the valence-band top, and states are counted down to −12 eV, or −17 for Rb 4p, U 6d and Br 4p. A shell may have gaps between its marks, so its centre is a mean and needn't be a level. Weight in a distant band can pull a mark far out, and the centre too.", "The U lowers the filled states of the shell that it acts on and raises the empty ones, so these figures depend on its size.", "In reality the 5f states of U are much changed by spin–orbit coupling and by correlation, which are left out, so their figures are only a rough guide.", "The shares of the highest filled and the lowest empty state are means over any states that are degenerate with them. Those within 0.3 eV can differ, since a flatter band nearby can outweigh that state.", "The rest of the states lies in shells that aren't named, such as most elements' outer s, or in no orbital, as between the atoms. Most metals' empty p shells aren't projected on, so their neighbours' counts and shares take in part of that weight.", "The d shell of U is wide enough to take in part of the neighbours' states, so its weight in the filled states can be too high.", "These states are calculated without spin–orbit coupling, which would split Br 4p and Rb 4p.", "The remaining notes are on the crystal's structure and ground state.", "The ground state's moments on uranium are the spins alone, without the orbital moments that spin–orbit coupling brings. The real moments on uranium, and their order, may be quite different, or they may vanish.", "In our tests on UO₂, CeO₂ and CeF₃, the gap in r²SCAN+U was about 1 to 3 eV too narrow (against the measured gaps in Chen and Kaltsoyannis, J. Phys. Chem. C 126, 11426, 2022; Lukens et al., Chemical Science, 2023; and Itoh et al., Journal of Luminescence, 2009).", "With spin–orbit coupling a gap in r²SCAN+U is usually too narrow, so it needn't be nearer the real one than the gap without.", "r²SCAN+U can choose the wrong magnetic order, or give one to a crystal that really has none."], "caution": "The crystal's structure or ground state is in some doubt; see the notes after the results.", "structure": {"cell": {"a": 7.469, "c": 14.876}, "sites": [["Rb", "2b", 0, 0, 0], ["Na", "2c", "1/3", "2/3", 0.25], ["U", "2d", "2/3", "1/3", 0.25], ["Br", "12i", 0.0175, 0.3767, 0.6399]], "relaxed_in": "r²SCAN+U (U = 1 eV on uranium)", "starting_structure": "a calculated one from the Alexandria database"}, "values": {"filled_shells": {"Rb 4p": {"electrons_per_atom": 6.0, "centre_eV": -9.69, "lower_mark_eV": -9.7, "upper_mark_eV": -9.7}, "U 6d": {"electrons_per_atom": 2.2, "centre_eV": null, "lower_mark_eV": null, "upper_mark_eV": -1.9}, "U 5f": {"electrons_per_atom": 2.8, "centre_eV": -0.64, "lower_mark_eV": -1.7, "upper_mark_eV": 0.0}, "Br 4p": {"electrons_per_atom": 5.4, "centre_eV": -1.68, "lower_mark_eV": -2.7, "upper_mark_eV": -0.9}}, "shares_within_0.3_eV_of_the_valence_band_top_percent": {"U 5f": 77, "Br 4p": 22, "the rest": 1}, "shares_within_0.3_eV_of_the_conduction_band_bottom_percent": {"U 5f": 85, "Br 4p": 13, "the rest": 2}, "shares_of_the_highest_filled_state_percent": {"U 5f": 74, "Br 4p": 26, "the rest": 1}, "shares_of_the_lowest_empty_state_percent": {"U 5f": 87, "Br 4p": 10, "the rest": 2}, "other_spins_edge_below_the_valence_band_top_eV": 0.87, "other_spins_edge_above_the_conduction_band_bottom_eV": 1.0, "top_and_bottom_have_opposite_spins": false}, "ground_state": {"method": "r²SCAN+U", "program": "dft", "energy_above_hull_meV_per_atom": 11, "magnetic_order": "ferromagnetic", "kind_of_order_is_decided_in_this_method": false}, "notes_on_the_results": {"notes": ["Part of U 6d lies far down, among the s bands, which pull its lower mark down to −13.9 eV, and can pull its centre too, which comes out at −3.96 eV, so neither is given as a value.", "The highest energy at which Rb 4p holds most of the states is −9.67 eV, and the next band begins 6.65 eV above that.", "The remaining notes are on the crystal's structure and ground state.", "The magnetic order is undecided, since the lowest states are too close to rank with confidence. The spins lie 7.5 Å or more apart and hardly couple, so they would be paramagnetic at all but the lowest temperatures.", "The electrons with a U may settle in several states, and this is the lowest that a search found in this cell."]}, "run_times": {"this_property": ["r²SCAN+U single point with density of states (18 atoms, 48 k-points, 324-point k-mesh for the density of states, spin-polarised): 99 s on 16 vCPUs (Intel Xeon)."]}}